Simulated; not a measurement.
{"series": "Selective deposition: a molecule's loss from a layer of aniline on amorphous Al₂O₃ with 7.2 OH per nm², by each co-reactant", "what_changes": "the co-reactant", "about": "These values are gathered from the members' own records, and the series may have further members that aren't given here. A pair of members is compared in the methods that have both. The methods disagree on it if two put it in opposite orders, each by more than any stated margin, and it's otherwise too close to tell if one is within that margin. Signs are counted likewise. A percentage is null where the mean size is within the margin. Agreement between methods doesn't show that they're right.", "quantities": [{"quantity": "the energy of the fastest reaction's top, from the reactants, in eV", "methods_and_checks": ["Each member is the first loss from one small, full layer, of a molecule from its better-held half (or of the nearest pairs, for a disulfide). A molecule's going back as it came is left out of the losses by heat. Which sorts were searched depends on what lies near those molecules, such as a proton of the face's, so a difference between members may be their packings' doing. A lower path, or another reaction altogether, may exist. Plane-wave PAW DFT on slabs in the DFT code. Learned potentials proposed the structures, r²SCAN+rVV10 converged them, and any other method is a single point on those. Energies have no zero-point terms. The fastest of the searched reactions is taken for each member, by transition-state theory at 250 °C and 10 Pa, so its sort can change along the series. No rate can exceed the gas's collisions with a site. A star marks what is bound to the surface, and an amorphous face is one small patch, whose sites may not be typical. A product can fall back until its by-product leaves, or until a further step uses it up, which is assumed to take a second. An H atom that splits off an arriving molecule on a metal is assumed not to return. This method's transition states missed our check against measurements: r²SCAN+rVV10 put 18 of 19, mostly of small molecules on silicon and metals, lower against the gas than experiments do, and was off by 0.38 eV on average (76% of their mean size, or 3.7 decades in a rate at 250 °C), and rev-vdW-DF2 by 0.30 eV (59%). A second check judged r²SCAN+rVV10's mean errors by pass marks that we fixed beforehand. Its measurements are mostly of small molecules, and its desorptions mostly of weakly bound ones, near 200 K. The 55 free-energy barriers to desorption from metals were 22% off, mostly too high, which passes, but is no better than guessing one value for all (rev-vdW-DF2 was 30% off, mostly too low, and misses). Without Au and Ag r²SCAN+rVV10's error is 32%, which would miss. The 31 on bare oxides and graphite were 18% off, which passes (rev-vdW-DF2 was 29% off, and misses). The 20 prefactors of desorption were 1.5 decades off, mostly too high, which only just passes, but is no better than guessing one value for all. The 16 free-energy barriers to a first reaction on metals were 26% off, mostly too low, which misses (rev-vdW-DF2 was 26% off, mostly too low, and misses). The 14 free-energy barriers to a layer's decomposition on metals were 51% off, mostly too high, which misses, and is no better than guessing one value for all (rev-vdW-DF2 was 50% off, and misses). The worst was four times too high, in a perfect layer that left its fragments no free site, and 3 more layers gave no value. The 10 chances that a precursor reacts at a collision were 4.2 decades off, too high in 8, which misses, and is no better than guessing one value for all (rev-vdW-DF2 was 4.0 decades off, too high in 8, and misses). About half of those references are our estimates from the dose that saturates a face, whereas the calculation is for its best site. The 12 chances that H₂ or CH₄ reacts at a collision with a metal were 1.6 decades off, too high in 12, which passes (rev-vdW-DF2 was 1.0 decades off, too high in 10, and passes). The 43 full layers' densities were 27% off, which misses. On metals the outcome was right for 42 of 43 molecules that react on heating, and 18 of 27 that leave whole, which misses. Another 5 of its slowest cases hadn't ended. No rate was checked for a precursor of Mo, Ru or Hf, on a native oxide, or for any precursor on a layer. These are calculated steps on ideal slabs, and no forecast of whether or where a film grows, even where the methods agree. A rule that we built on such steps called 22 of 50 published cases of selective deposition rightly (44%), where always saying “no selectivity” gets 25."], "members": [{"member": "H₂ [hydrogen]", "note": "C₆H₆N* + H₂ → aniline + H*. The layer is crowded, in that its weakest molecule gains 0.3 eV less than a lone one in r²SCAN+rVV10. Any one molecule's loss can relieve that, so a fast loss may only thin the layer.", "r²SCAN+rVV10": 1.65, "rev-vdW-DF2": 1.63, "optB88-vdW": 1.66, "HSE06-D3(BJ)": 1.67, "ωB97M-V": 1.8}, {"member": "H₂O [water]", "note": "C₆H₆N* + H₂O → aniline + OH*. A stretch of its way has no located saddle, and a higher one may lie there. The layer is crowded, in that its weakest molecule gains 0.3 eV less than a lone one in r²SCAN+rVV10. Any one molecule's loss can relieve that, so a fast loss may only thin the layer. ", "r²SCAN+rVV10": 0.33, "rev-vdW-DF2": 0.37, "optB88-vdW": 0.35, "HSE06-D3(BJ)": 0.49, "ωB97M-V": 0.48}], "agreement": {"margin": 0.03, "all methods": {"on_each_member's_sign": {"agree": 2, "disagree": 0}, "on_each_pair's_order": {"agree": 1, "disagree": 0}}, "rev-vdW-DF2 against r²SCAN+rVV10": {"on_each_member's_sign": {"agree": 2, "disagree": 0}, "on_each_pair's_order": {"agree": 1, "disagree": 0}, "mean_difference": 0.01, "mean_absolute_difference_as_percent_of_the_mean_size": 3.0, "mean_absolute_difference_in_changes_between_members_as_percent_of_their_mean_size": 4.5}, "optB88-vdW against r²SCAN+rVV10": {"on_each_member's_sign": {"agree": 2, "disagree": 0}, "on_each_pair's_order": {"agree": 1, "disagree": 0}, "mean_difference": 0.015, "mean_absolute_difference_as_percent_of_the_mean_size": 1.5, "mean_absolute_difference_in_changes_between_members_as_percent_of_their_mean_size": 0.8}, "HSE06-D3(BJ) against r²SCAN+rVV10": {"on_each_member's_sign": {"agree": 2, "disagree": 0}, "on_each_pair's_order": {"agree": 1, "disagree": 0}, "mean_difference": 0.09, "mean_absolute_difference_as_percent_of_the_mean_size": 9.1, "mean_absolute_difference_in_changes_between_members_as_percent_of_their_mean_size": 10.6}, "ωB97M-V against r²SCAN+rVV10": {"on_each_member's_sign": {"agree": 2, "disagree": 0}, "on_each_pair's_order": {"agree": 1, "disagree": 0}, "mean_difference": 0.15, "mean_absolute_difference_as_percent_of_the_mean_size": 15.2, "mean_absolute_difference_in_changes_between_members_as_percent_of_their_mean_size": 0.0}}}, {"quantity": "the fastest reaction's barrier from the bound molecule, in eV", "methods_and_checks": ["Each member is the first loss from one small, full layer, of a molecule from its better-held half (or of the nearest pairs, for a disulfide). A molecule's going back as it came is left out of the losses by heat. Which sorts were searched depends on what lies near those molecules, such as a proton of the face's, so a difference between members may be their packings' doing. A lower path, or another reaction altogether, may exist. Plane-wave PAW DFT on slabs in the DFT code. Learned potentials proposed the structures, r²SCAN+rVV10 converged them, and any other method is a single point on those. Energies have no zero-point terms. The fastest of the searched reactions is taken for each member, by transition-state theory at 250 °C and 10 Pa, so its sort can change along the series. No rate can exceed the gas's collisions with a site. A star marks what is bound to the surface, and an amorphous face is one small patch, whose sites may not be typical. A product can fall back until its by-product leaves, or until a further step uses it up, which is assumed to take a second. An H atom that splits off an arriving molecule on a metal is assumed not to return. This method's transition states missed our check against measurements: r²SCAN+rVV10 put 18 of 19, mostly of small molecules on silicon and metals, lower against the gas than experiments do, and was off by 0.38 eV on average (76% of their mean size, or 3.7 decades in a rate at 250 °C), and rev-vdW-DF2 by 0.30 eV (59%). A second check judged r²SCAN+rVV10's mean errors by pass marks that we fixed beforehand. Its measurements are mostly of small molecules, and its desorptions mostly of weakly bound ones, near 200 K. The 55 free-energy barriers to desorption from metals were 22% off, mostly too high, which passes, but is no better than guessing one value for all (rev-vdW-DF2 was 30% off, mostly too low, and misses). Without Au and Ag r²SCAN+rVV10's error is 32%, which would miss. The 31 on bare oxides and graphite were 18% off, which passes (rev-vdW-DF2 was 29% off, and misses). The 20 prefactors of desorption were 1.5 decades off, mostly too high, which only just passes, but is no better than guessing one value for all. The 16 free-energy barriers to a first reaction on metals were 26% off, mostly too low, which misses (rev-vdW-DF2 was 26% off, mostly too low, and misses). The 14 free-energy barriers to a layer's decomposition on metals were 51% off, mostly too high, which misses, and is no better than guessing one value for all (rev-vdW-DF2 was 50% off, and misses). The worst was four times too high, in a perfect layer that left its fragments no free site, and 3 more layers gave no value. The 10 chances that a precursor reacts at a collision were 4.2 decades off, too high in 8, which misses, and is no better than guessing one value for all (rev-vdW-DF2 was 4.0 decades off, too high in 8, and misses). About half of those references are our estimates from the dose that saturates a face, whereas the calculation is for its best site. The 12 chances that H₂ or CH₄ reacts at a collision with a metal were 1.6 decades off, too high in 12, which passes (rev-vdW-DF2 was 1.0 decades off, too high in 10, and passes). The 43 full layers' densities were 27% off, which misses. On metals the outcome was right for 42 of 43 molecules that react on heating, and 18 of 27 that leave whole, which misses. Another 5 of its slowest cases hadn't ended. No rate was checked for a precursor of Mo, Ru or Hf, on a native oxide, or for any precursor on a layer. These are calculated steps on ideal slabs, and no forecast of whether or where a film grows, even where the methods agree. A rule that we built on such steps called 22 of 50 published cases of selective deposition rightly (44%), where always saying “no selectivity” gets 25."], "members": [{"member": "H₂ [hydrogen]", "note": "C₆H₆N* + H₂ → aniline + H*. The layer is crowded, in that its weakest molecule gains 0.3 eV less than a lone one in r²SCAN+rVV10. Any one molecule's loss can relieve that, so a fast loss may only thin the layer.", "r²SCAN+rVV10": 1.71, "rev-vdW-DF2": 1.69, "optB88-vdW": 1.76, "HSE06-D3(BJ)": 1.74, "ωB97M-V": 1.89}, {"member": "H₂O [water]", "note": "C₆H₆N* + H₂O → aniline + OH*. A stretch of its way has no located saddle, and a higher one may lie there. The layer is crowded, in that its weakest molecule gains 0.3 eV less than a lone one in r²SCAN+rVV10. Any one molecule's loss can relieve that, so a fast loss may only thin the layer. ", "r²SCAN+rVV10": 1.34, "rev-vdW-DF2": 1.23, "optB88-vdW": 1.26, "HSE06-D3(BJ)": 1.34, "ωB97M-V": 1.38}], "agreement": {"margin": 0.03, "all methods": {"on_each_member's_sign": {"agree": 2, "disagree": 0}, "on_each_pair's_order": {"agree": 1, "disagree": 0}}, "rev-vdW-DF2 against r²SCAN+rVV10": {"on_each_member's_sign": {"agree": 2, "disagree": 0}, "on_each_pair's_order": {"agree": 1, "disagree": 0}, "mean_difference": -0.065, "mean_absolute_difference_as_percent_of_the_mean_size": 4.3, "mean_absolute_difference_in_changes_between_members_as_percent_of_their_mean_size": 24.3}, "optB88-vdW against r²SCAN+rVV10": {"on_each_member's_sign": {"agree": 2, "disagree": 0}, "on_each_pair's_order": {"agree": 1, "disagree": 0}, "mean_difference": -0.015, "mean_absolute_difference_as_percent_of_the_mean_size": 4.3, "mean_absolute_difference_in_changes_between_members_as_percent_of_their_mean_size": 35.1}, "HSE06-D3(BJ) against r²SCAN+rVV10": {"on_each_member's_sign": {"agree": 2, "disagree": 0}, "on_each_pair's_order": {"agree": 1, "disagree": 0}, "mean_difference": 0.015, "mean_absolute_difference_as_percent_of_the_mean_size": 1.0, "mean_absolute_difference_in_changes_between_members_as_percent_of_their_mean_size": 8.1}, "ωB97M-V against r²SCAN+rVV10": {"on_each_member's_sign": {"agree": 2, "disagree": 0}, "on_each_pair's_order": {"agree": 1, "disagree": 0}, "mean_difference": 0.11, "mean_absolute_difference_as_percent_of_the_mean_size": 7.2, "mean_absolute_difference_in_changes_between_members_as_percent_of_their_mean_size": 37.8}}}, {"quantity": "the fastest reaction's effective free-energy barrier G at 250 °C and 10 Pa, in eV, such that its rate for a site is (kT/h) exp(−G/kT)", "methods_and_checks": ["Each member is the first loss from one small, full layer, of a molecule from its better-held half (or of the nearest pairs, for a disulfide). A molecule's going back as it came is left out of the losses by heat. Which sorts were searched depends on what lies near those molecules, such as a proton of the face's, so a difference between members may be their packings' doing. A lower path, or another reaction altogether, may exist. Plane-wave PAW DFT on slabs in the DFT code. Learned potentials proposed the structures, r²SCAN+rVV10 converged them, and any other method is a single point on those. Energies have no zero-point terms. The fastest of the searched reactions is taken for each member, by transition-state theory at 250 °C and 10 Pa, so its sort can change along the series. No rate can exceed the gas's collisions with a site. A star marks what is bound to the surface, and an amorphous face is one small patch, whose sites may not be typical. A product can fall back until its by-product leaves, or until a further step uses it up, which is assumed to take a second. An H atom that splits off an arriving molecule on a metal is assumed not to return. This method's transition states missed our check against measurements: r²SCAN+rVV10 put 18 of 19, mostly of small molecules on silicon and metals, lower against the gas than experiments do, and was off by 0.38 eV on average (76% of their mean size, or 3.7 decades in a rate at 250 °C), and rev-vdW-DF2 by 0.30 eV (59%). A second check judged r²SCAN+rVV10's mean errors by pass marks that we fixed beforehand. Its measurements are mostly of small molecules, and its desorptions mostly of weakly bound ones, near 200 K. The 55 free-energy barriers to desorption from metals were 22% off, mostly too high, which passes, but is no better than guessing one value for all (rev-vdW-DF2 was 30% off, mostly too low, and misses). Without Au and Ag r²SCAN+rVV10's error is 32%, which would miss. The 31 on bare oxides and graphite were 18% off, which passes (rev-vdW-DF2 was 29% off, and misses). The 20 prefactors of desorption were 1.5 decades off, mostly too high, which only just passes, but is no better than guessing one value for all. The 16 free-energy barriers to a first reaction on metals were 26% off, mostly too low, which misses (rev-vdW-DF2 was 26% off, mostly too low, and misses). The 14 free-energy barriers to a layer's decomposition on metals were 51% off, mostly too high, which misses, and is no better than guessing one value for all (rev-vdW-DF2 was 50% off, and misses). The worst was four times too high, in a perfect layer that left its fragments no free site, and 3 more layers gave no value. The 10 chances that a precursor reacts at a collision were 4.2 decades off, too high in 8, which misses, and is no better than guessing one value for all (rev-vdW-DF2 was 4.0 decades off, too high in 8, and misses). About half of those references are our estimates from the dose that saturates a face, whereas the calculation is for its best site. The 12 chances that H₂ or CH₄ reacts at a collision with a metal were 1.6 decades off, too high in 12, which passes (rev-vdW-DF2 was 1.0 decades off, too high in 10, and passes). The 43 full layers' densities were 27% off, which misses. On metals the outcome was right for 42 of 43 molecules that react on heating, and 18 of 27 that leave whole, which misses. Another 5 of its slowest cases hadn't ended. No rate was checked for a precursor of Mo, Ru or Hf, on a native oxide, or for any precursor on a layer. These are calculated steps on ideal slabs, and no forecast of whether or where a film grows, even where the methods agree. A rule that we built on such steps called 22 of 50 published cases of selective deposition rightly (44%), where always saying “no selectivity” gets 25."], "members": [{"member": "H₂ [hydrogen]", "note": "C₆H₆N* + H₂ → aniline + H*. In r²SCAN+rVV10 that rate is 10^-13.8 s⁻¹. The layer is crowded, in that its weakest molecule gains 0.3 eV less than a lone one in r²SCAN+rVV10. Any one molecule's loss can relieve that, so a fast loss may only thin the layer.", "r²SCAN+rVV10": 2.79, "rev-vdW-DF2": 2.77, "optB88-vdW": 2.8, "HSE06-D3(BJ)": 2.81, "ωB97M-V": 2.94}, {"member": "H₂O [water]", "note": "C₆H₆N* + H₂O → aniline + OH*. A stretch of its way has no located saddle, and a higher one may lie there. In r²SCAN+rVV10 that rate is 10^-2.3 s⁻¹. The layer is crowded, in that its weakest molecule gains 0.3 eV less than a lone one in r²SCAN+rVV10. Any one molecule's loss can relieve that, so a fast loss may only thin the layer. ", "r²SCAN+rVV10": 1.6, "rev-vdW-DF2": 1.63, "optB88-vdW": 1.62, "HSE06-D3(BJ)": 1.75, "ωB97M-V": 1.75}], "agreement": {"margin": 0.05, "all methods": {"on_each_member's_sign": {"agree": 2, "disagree": 0}, "on_each_pair's_order": {"agree": 1, "disagree": 0}}, "rev-vdW-DF2 against r²SCAN+rVV10": {"on_each_member's_sign": {"agree": 2, "disagree": 0}, "on_each_pair's_order": {"agree": 1, "disagree": 0}, "mean_difference": 0.005, "mean_absolute_difference_as_percent_of_the_mean_size": 1.1, "mean_absolute_difference_in_changes_between_members_as_percent_of_their_mean_size": 4.2}, "optB88-vdW against r²SCAN+rVV10": {"on_each_member's_sign": {"agree": 2, "disagree": 0}, "on_each_pair's_order": {"agree": 1, "disagree": 0}, "mean_difference": 0.015, "mean_absolute_difference_as_percent_of_the_mean_size": 0.7, "mean_absolute_difference_in_changes_between_members_as_percent_of_their_mean_size": 0.8}, "HSE06-D3(BJ) against r²SCAN+rVV10": {"on_each_member's_sign": {"agree": 2, "disagree": 0}, "on_each_pair's_order": {"agree": 1, "disagree": 0}, "mean_difference": 0.085, "mean_absolute_difference_as_percent_of_the_mean_size": 3.9, "mean_absolute_difference_in_changes_between_members_as_percent_of_their_mean_size": 10.9}, "ωB97M-V against r²SCAN+rVV10": {"on_each_member's_sign": {"agree": 2, "disagree": 0}, "on_each_pair's_order": {"agree": 1, "disagree": 0}, "mean_difference": 0.15, "mean_absolute_difference_as_percent_of_the_mean_size": 6.8, "mean_absolute_difference_in_changes_between_members_as_percent_of_their_mean_size": 0.0}}}]}